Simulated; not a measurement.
{"formula": "YPd4GaAl2", "space_group": "R-3m", "property": "optical response and colour of a metal", "method": {"name": "r²SCAN", "program": "dft", "known_error": "In our tests on 21 metals, its reflectance near 633 nm missed the measured one by 4 percentage points in the median, but by 19 to 28 in copper, TiN and AuAl₂, and in an earlier test by 38 in VN."}, "notes": ["The spectrum is that of independent particles, without local fields or spin–orbit coupling. The free electrons' damping isn't calculated, but taken as 0.1 eV. The transitions between bands are smeared by 0.1 eV, and their lifetimes, which would smooth peaks and dips, are left out.", "A reflectance is a flat surface's at normal incidence, and the colour is that of its mirror reflection in daylight. They and ε are means over polarisations. The film is free-standing and has that mean ε, and the sunlight is AM1.5G. The sphere is far smaller than the wavelength, and a value for a range is a mean over photon energy.", "The lowest plasmon is taken as the first energy at which ε₁ rises through zero with an ε₂ under 2, or under 5 if that zero is sharp. The strongest peak of energy loss can lie far higher. Over 8 eV ε₁ often grazes zero, so the plasmon can be many eV wide, and another zero could have counted. Its energy hasn't been tested against measurement."], "values": {"unscreened_plasma_energy_of_free_electrons_eV": 5.4, "least_unscreened_plasma_energy_over_polarisations_eV": 4.54, "polarisation_of_plasmon_and_onset": "across c", "lowest_plasmon_eV": 13.3, "interband_onset_eV": null, "reflectance_percent": {"450 nm": 41, "550 nm": 63, "633 nm": 75, "650 nm": 76}, "permittivity_at_633_nm": {"ε1": -13, "ε2": 10}, "interband_ε2": {"0.5 eV": 100, "0.75 eV": 64, "1 eV": 34, "1.25 eV": 26, "1.5 eV": 15, "2 eV": 9.0, "3 eV": 5.7, "5 eV": 6.4}, "plasmonic_quality_−ε1/ε2_at_633_nm": 1.2, "colour_CIELAB": {"L*": 84, "a*": 1, "b*": 22, "C*": 22}, "sunlight_absorbed_by_an_opaque_piece_percent": 30, "daylight_through_a_10_nm_film_percent": 43, "width_of_hyperbolic_range_eV": 0.0, "absorption_of_a_small_sphere_in_water_um2_per_um3": {"400 to 700 nm": 32, "700 to 1350 nm": 3.2}, "mean_interband_ε2_from_800_to_2500_nm": 43}, "structure": {"cell": {"a": 4.279, "c": 25.405}, "sites": [["Y", "3a", 0, 0, 0], ["Pd", "6c", 0, 0, 0.1334], ["Pd", "6c", 0, 0, 0.4026], ["Ga", "3b", 0, 0, 0.5], ["Al", "6c", 0, 0, 0.2423]], "relaxed_in": "r²SCAN", "starting_structure": "a calculated one from the Alexandria database"}, "ground_state": {"method": "r²SCAN", "program": "dft", "energy_above_hull_meV_per_atom": 98, "magnetic_order": "none"}, "notes_on_the_results": {"notes": ["The free electrons' plasma energy is 5.40 eV (5.8 across c and 4.5 along c). The plasmon is given for light polarised across c, where the crystal conducts best. That polarisation's ε₁ first rises through zero at 2.83 eV, but with an ε₂ of 5.0 that is too damped to count as a plasmon. With such a loss a zero counts only if its width is under a fifth of its energy, and this one's width is 1.34 eV. The lowest zero that is sharp, or has little loss, is the plasmon at 13.30 eV.", "Up to 8 eV, the mean ε₂ of the transitions between bands has a local peak of 8.0 at 4.3 eV. For light polarised across c, the ε₂ of the transitions between bands is already over 1 at 0.3 eV, the lowest energy that is looked at, so no onset is given. A clear window, in which it stays under 1 just above the plasmon, is looked for only where the plasmon lies under 5 eV.", "At 633 nm, depending on the polarisation, it reflects 77% across c and 72% along c, a contrast of 5 points.", "Between 0.5 and 5 eV, a small sphere of it in water absorbs with its most prominent peak at 2.56 eV, where its cross-section for each volume is 48 μm² per μm³ and ε is −2.6 + 4.6i for the polarisation that absorbs most. By 5 eV that cross-section has risen further, to 66. The sphere's plasmon needs ε₁ near −3.5 and a small ε₂.", "From 4.35 eV to 6.11 eV, ε₁ is negative for one polarisation and positive for another, and that is the widest of several such stretches. But to count as hyperbolic it has to be larger in size than ε₂ in both, and no such range is 0.05 eV wide. Within that stretch it comes nearest at 5.04 eV, where ε is −1.4 + 6.6i across c and 1.2 + 5.8i along c."]}, "run_times": {"this_property": ["r²SCAN single point with independent-particle optics (8 atoms, 500 k-points, 119 bands, k·p interpolation between the k-points): 2.0 min on 4 vCPUs (Intel Xeon)."]}}